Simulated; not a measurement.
{"formula": "TiCl2", "space_group": "P-3m1", "property": "relaxed structure and ground state", "method": {"name": "r²SCAN", "program": "dft", "in_general": "The crystal is relaxed with density functional theory in a plane-wave PAW code, using r²SCAN, a meta-GGA functional, with spin. DFT starts from a learned potential's guess (PET-MAD or PET-OMat) where that lies near the starting structure, and from the starting structure too where the guess goes far. A few collinear magnetic orders are tried wherever a moment survives, and the relaxation keeps the starting symmetry unless such an order lowers it. All this is at 0 K, for perfectly ordered crystals, without zero-point energy, spin–orbit coupling, a Hubbard U or long-range dispersion forces."}, "caution": "Some of these results are doubtful; see the notes after them.", "structure": {"cell": {"a": 3.612, "c": 6.143}, "sites": [["Ti", "1a", 0, 0, 0], ["Cl", "2d", "1/3", "2/3", 0.2326]], "relaxed_in": "r²SCAN", "starting_structure": "a calculated one from the Materials Project", "before_relaxation": {"space_group": "P-3m1", "cell": {"a": 3.527, "c": 6.824}, "sites": [["Ti", "1a", 0, 0, 0], ["Cl", "2d", "1/3", "2/3", 0.2195]]}}, "values": {"volume_Å3_per_atom": 23.13, "density_g_per_cm3": 2.84, "formation_energy_eV_per_atom": -1.803, "cohesive_energy_eV_per_atom": 4.23, "band_gap_eV": 0.8, "least_direct_gap_eV": 0.97, "magnetic_order": "antiferromagnetic", "net_spin_moment_μB_per_formula_unit": 0.0, "largest_atomic_spin_moment_μB": 1.43}, "measured": ["Measured at an unlisted temperature: a = 3.561 Å and c = 5.875 Å (Wyckoff, Crystal Structures, volume 1, 1963; COD 9009121). The relaxed volume is 7.6% larger. Only the cell is compared, since that entry's coordinates are uncertain."], "notes_on_the_results": {"notes": ["Relaxed TiCl₂: space group P-3m1, 3 atoms in the primitive cell, 23.13 Å³ per atom, 2.84 g/cm³", "Neighbours: Ti has 6 Cl at 2.53 Å [TiCl₆ octahedron]. Cl has 3 Ti at 2.53 Å. The shortest Ti–Ti distance is 3.61 Å.", "The strongest bonds, judged by their lengths, form layers, and the shortest contact between those is Cl–Cl at 3.89 Å.", "DFT ends in this structure both from the starting structure and from a learned potential's guess.", "Formation energy: −1.803 eV per atom, from ω-Ti (space group P6/mmm, lower in r²SCAN than its usual form) and Cl₂ molecules.", "Cohesive energy: 4.23 eV per atom, from free atoms. The elements' own are Ti 4.68, Cl 1.30. The calculated values leave out spin–orbit coupling.", "Magnetism: undecided, since the states that were compared may fill their orbitals differently. The results here are for the one that ends lowest, which is antiferromagnetic, with no net moment. Spins are opposed in 2/3 of the Ti–Ti pairs at 3.61 Å. The spins form alternating (011) layers, 2.8 Å apart. The moments within atomic spheres, whose radii are about 0.4 of each atom's shortest bond and so grow with it, are Ti ±1.43 μB.", "This is the lowest state found from 13 collinear starts. On the structure relaxed from parallel spins, rougher runs with fewer k-points give the states these energies in meV per Ti, by the share of Ti–Ti pairs that are opposed: this order (2/3 at 3.69 Å, all at 6.05 Å and 2/3 at 6.39 Å), −52; 2/3 at 3.69 Å, half at 6.05 Å and 2/3 at 6.39 Å, −52; 2/3 at 3.69 Å, none at 6.05 Å and 2/3 at 6.39 Å, −52; 2/3 at 3.69 Å, all at 6.05 Å and 1/3 at 6.39 Å, −46; parallel, 0. With each relaxed and with the full k-points, this state lies 63 meV per Ti below parallel spins. The list leaves out further states, from −46 up.", "This order drops a symmetry axis through the Ti ions, whose partly filled d level can then take a filling of its orbitals that parallel spins may have missed. So its difference from parallel spins may not be a coupling of the spins and isn't counted as one, and the order is in doubt.", "This order strains the crystal by up to 0.6%, which is averaged out in the structure above.", "Band gap (r²SCAN): 0.80 eV, indirect. The least direct gap is 0.97 eV. That is in the zone of the magnetic cell, which is twice as large as the crystal's primitive cell and folds its bands."], "on_the_method": {"caveats": ["This order drops a symmetry axis through the Ti ions, whose partly filled d level can then take a filling of its orbitals that parallel spins may have missed. So its difference from parallel spins may not be a coupling of the spins and isn't counted as one, and the order is in doubt."]}}, "run_times": {"this_calculation": ["r²SCAN single point, 20 runs: from 4 s (3 atoms, 196 k-points, spin-polarised, light settings) to 15 s (6 atoms, 96 k-points, spin-polarised, light settings) on 4 vCPUs, summing to 2.3 min.", "r²SCAN single point (12 atoms, 48 k-points, spin-polarised, light settings): 5 s on 16 vCPUs (AMD EPYC).", "r²SCAN relaxation, 5 runs (3 atoms, spin-polarised): from 6 s (144 k-points, 2 steps) to 24 s (726 k-points, 12 steps) on 4 vCPUs, summing to 64 s.", "r²SCAN relaxation, 4 runs (6 atoms, spin-polarised): from 4 s (135 k-points, 2 steps) to 11 s (135 k-points, 8 steps) on 16 vCPUs (AMD EPYC), summing to 29 s.", "r²SCAN single point with band energies, 2 runs (6 atoms, 288 k-points, spin-polarised): 7 s (bands at 283 k-points) and 7 s (bands at 43 k-points) on 16 vCPUs (AMD EPYC).", "r²SCAN single point with band energies (6 atoms, 288 k-points, bands at 15 k-points, spin-polarised): 13 s on 4 vCPUs (Intel Xeon).", "Together these used 27 vCPU-minutes."]}}